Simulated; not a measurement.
{"formula": "BN", "space_group": "P6_3/mmc", "property": "point defect", "of": {"defect": "Mn on B's site"}, "method": {"name": "HSE06 supercell at one k-point, with the atoms relaxed from where r²SCAN+rVV10 left them after a search in PBEsol, and corrected for its size, with r²SCAN+rVV10's changes of energy in a larger supercell of 200 atoms", "program": "VASP 6.6.1, with our DFT code for the band gap and the permittivities, and pydefect 0.10.1 for the correction", "known_error": "Twelve levels of V to Ni in five semiconductors, none an oxide or halide, lay 0.2 eV too near the valence band on average and up to 0.75; those tests had no larger supercell and no relaxation in the hybrid. This method failed a later check on 3d metals on a host atom's site, though it would have passed without the cases in Ge. It missed 10 of 29 measured levels, and we allowed at most a fifth. With each missed one put at a band edge, it was off by 22% of the gap on average, and a guess of mid-gap by 22%. That leaves out 16 more, which it hadn't settled or hadn't been run for. Of the 14 in hosts other than Ge it missed 1, and was off by 9%, against that guess's 22%."}, "notes": ["Charges from +4 to −4 were calculated, in a supercell of 96 atoms whose images lie 9.9 Å apart. There, at one mean-value k-point, away from Γ, VASP relaxed 48 defect structures with PBEsol, and then, with r²SCAN+rVV10, the best at each charge that the defect held. A relaxation stops, often at its first step in the second functional, once it is predicted to gain under 4 meV more in the first or 8 meV in the second, and that gain is counted. One that runs out of steps may have up to 50 meV left. The size correction (after Kumagai and Oba) uses a static permittivity of 3.2 to 6.3 by axis.", "Only the nearest neighbours are listed, so longer bonds may be left out.", "The remaining notes are on the crystal's structure and ground state.", "The gap in r²SCAN+rVV10 is typically 20 to 30% too narrow, by our tests."], "caution": "Some of these results are doubtful; see the notes after them.", "values": {"host_band_gap_eV": 5.52, "stable_charges": [1, 0, -1], "transition_levels": [{"charges": "+1/0", "above_valence_band_eV": 1.8, "below_conduction_band_eV": 3.72}, {"charges": "0/-1", "above_valence_band_eV": 3.3, "below_conduction_band_eV": 2.22}], "capture_of_a_carrier": {"charge_before": -1, "captures": "hole", "zero_phonon_line_eV": 3.3, "relaxation_energy_eV": 0.47, "mean_phonon_energy_meV": 119, "huang_rhys_factor": 4.0, "classical_barrier_to_nonradiative_capture_eV": 4.2, "emission_peak_if_radiative_eV": 2.82, "emission_width_at_300_K_eV": 0.56}}, "structure": {"cell": {"a": 2.501, "c": 6.526}, "sites": [["B", "2c", "1/3", "2/3", 0.25], ["N", "2d", "1/3", "2/3", 0.75]], "relaxed_in": "r²SCAN+rVV10", "starting_structure": "a measured one from the Crystallography Open Database"}, "ground_state": {"method": "r²SCAN+rVV10", "program": "our DFT code", "energy_above_hull_meV_per_atom": 0, "magnetic_order": "none"}, "notes_on_the_results": {"notes": ["VASP then relaxed the perfect cell and nine of the defect's structures in HSE06, on the same lattice but without dispersion forces. The perfect cell's atoms hardly moved. The valence-band top is the perfect cell's highest level, moved by r²SCAN's step from its k-point to the true top, and the gap of 5.5 eV is HSE06's by our DFT code.", "With r²SCAN+rVV10, VASP also relaxed the states that are stable or nearly so in a larger supercell, of 200 atoms whose images lie 12.5 Å apart, and corrected them likewise. That changed their energies by −0.13 eV at +2, −0.02 eV at +1, +0.02 eV at 0, +0.07 eV at −1 and +0.02 eV at −2. HSE06 wasn't run in that cell, and its energies at those charges are given the same changes.", "As the Fermi level rises through the gap, the defect's charge goes from +1 to 0, then −1. (+1/0) lies 1.80 eV above the valence-band top and 3.72 eV below the conduction-band bottom. (0/−1) lies 3.30 eV above the valence-band top and 2.22 eV below the conduction-band bottom.", "Counting from the valence-band top, the study from r²SCAN+rVV10's energies, in the same gap, has (+1/0) at 2.19 eV; (0/−1) at 3.53 eV; (−1/−2) at 5.35 eV.", "At a charge of +1, with three unpaired electrons and 89% of the atoms' spin on one Mn, it has 3 N at 1.77 Å, where B had 3 N at 1.44 Å, and lies 1.0 Å off the site. At a charge of 0, with four unpaired electrons and 92% of the atoms' spin on one Mn, it has 3 N at 1.80 to 1.86 Å, where B had 3 N at 1.44 Å, and lies 1.0 Å off the site. At a charge of −1, with five unpaired electrons and 94% of the atoms' spin on one Mn, it has 4 N at 1.92 to 2.22 Å, where B had 3 N at 1.44 Å, and lies 1.2 Å off the site.", "In HSE06 some of the charge is in a band at a charge of +4, so that state is left out.", "The defect's own relaxation in HSE06 gained 0.01 eV at +2, 0.01 eV at +1, 0.01 eV at 0, 0.02 eV at −1, 0.02 eV at −2, 0.04 eV at −3 and 0.11 eV at −4.", "At a charge of −1 the defect can capture a hole from the valence-band top, which frees 3.30 eV. The atoms then move, by 1.3 amu^½ Å in mass-weighted distance, and give 0.47 eV to phonons, so the emission peaks at 2.82 eV. Of that relaxation, 0.13 eV is the correction for the cell's size, mostly for the ions' polarisation beyond it. The motion and its forces are only those within the cell. By the forces that set off that motion, the phonons' mean energy is 119 meV, and so the Huang–Rhys factor is 4.0. That makes the band 0.56 eV wide at half its height in the cold, and 0.56 eV at 300 K. The two states' parabolas cross 4.2 eV up, which is the classical barrier to capture without light. Any error in HSE06's gap passes into these energies. Stiff modes rule the phonons' mean energy, so the Huang–Rhys factor is a lower bound. This isn't the light of a transition within Mn's own d or f shells, which wasn't calculated. In our one test, HSE06 put the emission of C in GaN 0.6 eV too low.", "At a charge of −4 at least one starting structure didn't settle, or rearranged the whole cell, and is left out. Where Mn has a partly filled d or f shell, its levels are less sure, since its starting structures and spins come from semilocal functionals, and a hybrid too can misplace such a shell.", "HSE06 often makes so wide a gap too narrow, by a few tenths of an eV or, in the widest, by over 2 eV, so levels may lie further from one edge or both than is given, and one just inside the true gap may be missed.", "The functionals r²SCAN+rVV10, HSE06 and DD-RSH-CAM agree that this defect can turn positive (a donor level) or negative (an acceptor level), but not on its charges: in r²SCAN+rVV10 and DD-RSH-CAM it is stable at a charge of +1, 0, −1 and −2; in HSE06 at +1, 0 and −1. A level counts here however deep it is, and needn't dope the crystal. Of the levels that can be compared, (0/−1) differs most: r²SCAN+rVV10, HSE06 and DD-RSH-CAM put it 64%, 60% and 51% of the way up their gaps, and differ by 13% of the gap. These results aren't independent: each hybrid starts from r²SCAN+rVV10's structures and spins and tries no other charge, and r²SCAN+rVV10 takes HSE06's band edges.", "Across a series of dopants on B's site in this crystal, r²SCAN+rVV10, HSE06 and DD-RSH-CAM mostly agree on the trend of the levels that all three give as values. Among 12 dopants, 66 pairs of those levels have the same charges and lie at least 5% of the gap apart in some functional, and all three put 54 of these pairs in the same order. That leaves out any level that one of them doesn't settle, on which they may agree less. On whether a dopant can turn positive, negative, both or neither anywhere in the gap, they agree for 9 of the 9 whose stable charges all three give."]}, "run_times": {"this_property": ["Our DFT code, r²SCAN single point, 2 runs (4 atoms): 3 s (324 k-points) and 7 s (1,350 k-points) on 4 vCPUs.", "Our DFT code, r²SCAN single point with band energies, 4 runs (4 atoms): from 2 s (720 k-points, bands at 4 k-points) to 4 s (324 k-points, bands at 140 k-points) on 4 vCPUs, summing to 12 s.", "Our DFT code, HSE06 single point with band energies (4 atoms, 192 k-points, bands at 6 k-points): 12 s on 16 vCPUs (AMD EPYC).", "Our DFT code, r²SCAN DFPT Γ-point phonons, permittivity and Born charges with their ground state (4 atoms, 324 k-points, further k-points of its own for the field's response): 8 s on 4 vCPUs (Intel Xeon 6975P-C).", "pydefect, finite-size charge corrections, 65 runs: 2 to 3 s each on 4 vCPUs (AMD EPYC), summing to 2.7 min.", "Its runs, timed or not, include those on the perfect crystal, and the semilocal search for the defect's structures."]}}